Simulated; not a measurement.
{"formula": "RaFeAtO6", "space_group": "P312", "property": "magnetic ground state among collinear orders", "method": {"name": "r²SCAN+U (U = 2.5 eV on Fe)", "program": "dft", "known_error": "On oxides and halides with a U in our tests, it told rightly whether a magnet has a net moment or is an antiferromagnet in 158 of 184, missed measured ordered moments by 0.3 μB on average, and gave an order to 10 of 11 that really have none."}, "notes": ["The moments are spins alone, and a site's is that within a sphere whose radius is about 0.4 of its atom's shortest bond.", "The values with spin–orbit coupling rest on a further run, with no atom moved and the spins started along c. All the others leave it out.", "Nearly all the compounds of At and Ra from which the hull is built are copies of like elements' compounds, so a missing competing phase is likelier than usual.", "Spin–orbit coupling, left out unless a result names it, is strong in At. In our r²SCAN tests it raised four astatides' formation energies by 0.2 eV per At atom, lowered KAtF₄'s by as much, and narrowed the astatides' gaps by up to 0.9 eV.", "In our tests on oxides, the gap in r²SCAN with a U missed measured ones by 0.5 eV on average, and was about as often too wide as too narrow.", "The nearest spins form triangles, whose three spins can't all be opposed. So a non-collinear order, which this search leaves out, may be lower."], "caution": "Some of these results are doubtful; see the notes after them.", "values": {"magnetic_order": "antiferromagnetic", "kind_of_order_is_decided_in_this_method": true, "net_moment_μB_per_formula_unit": 0.0, "site_moments_μB": {"Fe": [4.01, -4.01], "O": [0.09, -0.09]}, "with_spin_orbit": {"sizes_of_spin_moments_μB": {"Fe": 4.0}}, "without_it_on_the_same_k_points": {"sizes_of_spin_moments_μB": {"Fe": 4.01}}, "list_of_orders": [{"order": "the ground state's order (spins opposed in 2/3 of the Fe–Fe pairs at 5.39 Å and all at 5.96 Å)", "energy_meV_per_magnetic_atom": -6.0}, {"order": "spins opposed in 2/3 of the Fe–Fe pairs at 5.39 Å and none at 5.96 Å", "energy_meV_per_magnetic_atom": -5.9}, {"order": "spins opposed in none of the Fe–Fe pairs at 5.39 Å and all at 5.96 Å", "energy_meV_per_magnetic_atom": -0.3}, {"order": "parallel spins", "energy_meV_per_magnetic_atom": 0}]}, "structure": {"cell": {"a": 5.385, "c": 5.96}, "sites": [["Ra", "1a", 0, 0, 0], ["Fe", "1d", "1/3", "2/3", 0.5], ["At", "1f", "2/3", "1/3", 0.5], ["O", "6l", 0.3914, 0.0048, 0.6913]], "relaxed_in": "r²SCAN+U (U = 2.5 eV on Fe)", "starting_structure": "a guess, made by putting other elements into another crystal's structure, with its cell estimated from like compounds, by learned potentials and a fit to DFT's volumes"}, "ground_state": {"method": "r²SCAN+U", "program": "dft", "energy_above_hull_meV_per_atom": 40}, "notes_on_the_results": {"notes": ["By their coarse meshes of k-points, the list's energies can be several meV off.", "Spins are opposed in 2/3 of the Fe–Fe pairs at 5.39 Å and in all at 5.96 Å. The spins form alternating (101) layers, 3.7 Å apart.", "This is the lowest state found from five collinear starts. The list's distances and energies, per Fe, are from rougher runs with fewer k-points, on the structure relaxed from parallel spins. With the full k-points, and relaxed only where that promised a gain, this state lies 6.0 meV per Fe below parallel spins. Relaxing this order promised next to no gain, so its structure is the one to which the parallel start relaxed. The list leaves out the state without moments, which lies at +2633."]}}